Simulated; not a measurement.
{"formula": "Mg5Ta3N8", "space_group": "R-3m", "property": "surface energy and work function", "of": {"face": "(0 1 -1 2)", "terminations": ["Mg2Ta2N4, with Mg3TaN4 at 2.18 Å beneath it as cut", "Mg3TaN4, with Mg2Ta2N4 at 2.18 Å beneath it as cut"]}, "method": {"name": "r²SCAN on a slab", "program": "dft", "known_error": "In our r²SCAN tests, work functions were 0.2 eV too low on average and up to 0.7 (37 faces of 16 crystals), and five elements' mean surface energies within 21% of measurement; compounds' are untested."}, "notes": ["The surface stress is rough: in our test on one face of a metal, it went from 0.8 to 1.9 N/m with the mesh and the thickness.", "The cut breaks 13.2 Mg–N (2.18 to 2.25 Å), 7.9 Ta–N (2.11 to 2.15 Å) and 5.3 Ta–Ta (3.08 Å) bonds per nm², for the two new faces together.", "The slab's two sides differ, so its energy and stress are their means, and any pair of numbers is in the order of the terminations.", "The slab is bare and stoichiometric. A learned potential (PET-OMat) chose its cut and starting positions, from which r²SCAN relaxed it, with its middle held. A reconstruction may have been missed, and no other thickness was tried.", "The values leave out spin–orbit coupling."], "values": {"mean_surface_energy_J_per_m2": 1.28, "work_function_eV": [2.58, 2.85], "mean_tensile_surface_stress_averaged_over_directions_N_per_m": 3.2, "outer_atoms_move_out_from_slab_middle_A": [{"N": 0.07, "Ta": -0.14, "Mg": 0.02}, {"N": -0.02, "Mg": 0.02, "Ta": -0.08}]}, "structure": {"cell": {"a": 6.152, "c": 15.166}, "sites": [["Mg", "3a", 0, 0, 0], ["Mg", "3b", 0, 0, 0.5], ["Mg", "9d", 0.5, 0, 0.5], ["Ta", "9e", 0.5, 0, 0], ["N", "6c", 0, 0, 0.2537], ["N", "18h", 0.1614, 0.8386, 0.5884]], "relaxed_in": "r²SCAN", "starting_structure": "a calculated one from the Alexandria database", "slab": {"atoms": 48, "thickness_A": 13.1, "surface_cell": {"a": 6.15, "b": 6.18, "gamma": 90.0}}}, "ground_state": {"method": "r²SCAN", "program": "dft", "energy_above_hull_meV_per_atom": 36, "magnetic_order": "none"}, "run_times": {"this_property": ["The learned potential PET-OMat, first guess at the structure, which DFT may not use (16 atoms): 9 s on 4 vCPUs (Intel Xeon).", "The learned potential PET-OMat, screening and relaxations of candidate slabs, 3 runs (at most 112 atoms): from 43 s (1 face) to 2.9 min (13 faces) on 16 vCPUs, summing to 4.4 min.", "r²SCAN relaxation in a fixed cell (48 atoms, 36 k-points, cell with vacuum, 6 steps): 88 s on 16 vCPUs (Intel Xeon).", "r²SCAN single point (48 atoms, 81 k-points, cell with vacuum): 5 s on one H100 GPU.", "r²SCAN single point (16 atoms, 1,215 k-points): 2.1 min on 4 vCPUs (Intel Xeon 6975P-C).", "r²SCAN relaxation in a fixed cell, 2 runs (48 atoms, 36 k-points, cell with vacuum): 74 s (6 steps) and 75 s (5 steps) on 16 vCPUs (AMD EPYC).", "r²SCAN single point, 4 runs: from 17 s (16 atoms, 1,053 k-points) to 93 s (48 atoms, 81 k-points, cell with vacuum) on 16 vCPUs (AMD EPYC), summing to 3.2 min.", "Together these used 3.2 vCPU-hours and 5 s of an H100.", "These runs were for 3 cuts of its faces together."]}}